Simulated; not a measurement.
{"formula": "Tb2O3", "space_group": "C2/m", "property": "elastic stiffness", "method": {"name": "r²SCAN, from the stresses under strains of about 1% with the atoms relaxed, at 0 K", "program": "our DFT code", "known_error": "In our tests of r²SCAN on semiconductors and insulators without moments, the bulk modulus was typically 6% from the measured one (167 crystals), and the shear modulus 4%, mostly too high (57)."}, "notes": ["The constants are the independent ones, in Voigt's notation, with x along a and y in the plane of a and b.", "The first three moduli are a polycrystal's, as Hill's means of Reuss's and Voigt's bounds, and they give the sound speeds and the Debye temperature. The hydrostatic bulk modulus is a single crystal's, in the limit of zero pressure. The minimum conductivity is Cahill's estimate of what vibrations alone would carry in the same solid fully disordered, at high temperature, and isn't the crystal's.", "An elastically stable crystal can still have unstable vibrations.", "With 4f held in the core, any softening from those electrons' order or their response to a strain is left out. In our tests on 19 such crystals of trivalent lanthanides, eight of them elements, the bulk modulus was typically 4% from the measured one.", "The remaining notes are on the crystal's structure and ground state.", "A real form can lie above another if it is made at high pressure or temperature. DFT can also misrank two forms, as r²SCAN puts rutile above anatase, and hcp Co above bcc.", "Tb is calculated as trivalent, with its 4f electrons held in the core, so their moment and levels are left out. Its PAW file is pslibrary's, regenerated with an added f projector that was set by agreement with VASP.", "Tb's filled 4f level can really lie above the anions' bands, and narrow the gap greatly.", "The gap in r²SCAN is usually too narrow, unless a real 4f level lies inside it."], "caution": "The crystal's structure or ground state is in some doubt; see the notes after the results.", "values": {"bulk_modulus_GPa": 157, "shear_modulus_GPa": 68.4, "young_modulus_GPa": 179, "poisson_ratio": 0.31, "elastically_stable": true, "elastic_constants_GPa": {"C11": 201, "C12": 135, "C13": 90.0, "C22": 279, "C23": 102, "C33": 309, "C44": 40.5, "C55": 76.3, "C66": 97.8, "C15": 20.1, "C25": 19.1, "C35": -4.5, "C46": 7.2}, "density_g_per_cm3": 8.7, "hydrostatic_bulk_modulus_GPa": 153, "bulk_modulus_bounds_GPa": [153, 160], "shear_modulus_bounds_GPa": [63.1, 73.7], "universal_anisotropy_index": 0.89, "bulk_over_shear_modulus": 2.29, "young_moduli_along_x_y_z_GPa": [127, 180, 257], "linear_compressibilities_along_x_y_z_per_TPa": [3.36, 1.38, 1.79], "longitudinal_sound_speed_km_per_s": 5.34, "transverse_sound_speed_km_per_s": 2.8, "mean_sound_speed_km_per_s": 3.14, "debye_temperature_K": 388, "minimum_lattice_thermal_conductivity_W_per_m_K": 1.1}, "measured": ["The measured bulk modulus is 133 GPa, at room temperature, by x-ray diffraction under pressure, on a powder (Ibáñez et al., arXiv:2005.12956, 2020).", "A bulk modulus that is fitted to volumes under pressure depends on how fast the fit lets it rise with pressure, and can be off by several per cent. At room temperature it also tends to lie below its value at 0 K.", "Measured: bulk modulus 133 GPa (powder, synchrotron XRD).", "Measured: density 8.561 g/cm³ (monoclinic)."], "structure": {"cell": {"a": 13.984, "b": 3.515, "c": 8.656, "beta": 100.03}, "sites": [["Tb", "4i", 0.135, 0, 0.4872], ["Tb", "4i", 0.1906, 0, 0.1374], ["Tb", "4i", 0.4668, 0, 0.1872], ["O", "2a", 0, 0, 0], ["O", "4i", 0.0282, 0, 0.6562], ["O", "4i", 0.2946, 0, 0.3759], ["O", "4i", 0.3251, 0, 0.0294], ["O", "4i", 0.3718, 0, 0.7171]], "relaxed_in": "r²SCAN", "starting_structure": "a measured one from the Crystallography Open Database"}, "ground_state": {"method": "r²SCAN", "program": "our DFT code", "energy_above_hull_meV_per_atom": 23, "magnetic_order_without_4f_moments": "none"}, "notes_on_the_results": {"notes": ["The remaining notes are on the crystal's structure and ground state.", "The crystal lies 23 meV per atom above another structure of this formula, a measured one (COD 1537837) in space group Ia-3."]}, "run_times": {"this_property": ["Our DFT code, r²SCAN relaxation in a fixed cell for the elastic constants, 9 runs (15 atoms, 108 k-points): from 9 s (3 steps) to 18 s (5 steps) on 16 vCPUs (AMD EPYC), summing to 2.0 min."]}}